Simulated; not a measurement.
{"formula": "Y3RhSi3", "space_group": "C2/m", "property": "surface energy and work function", "of": {"face": "(0 0 1)", "terminations": ["Y, with Rh at 0.51 Å beneath it as cut", "Si, with Y at 0.12 Å beneath it as cut"]}, "method": {"name": "r²SCAN on a slab", "program": "dft", "known_error": "In our r²SCAN tests, work functions were 0.2 eV too low on average and up to 0.7 (37 faces of 16 crystals), and five elements' mean surface energies within 21% of measurement; compounds' are untested."}, "notes": ["The surface stress is rough: in our test on one face of a metal, it went from 0.8 to 1.9 N/m with the mesh and the thickness.", "The slab's two sides differ, so its energy and stress are their means, and any pair of numbers is in the order of the terminations.", "The slab is bare and stoichiometric. A learned potential (PET-OMat) chose its cut and starting positions, from which r²SCAN relaxed it, with its middle held. A reconstruction may have been missed, and no other thickness was tried."], "caution": "The crystal's structure or ground state is in some doubt; see the notes after the results.", "values": {"mean_surface_energy_J_per_m2": 1.28, "work_function_eV": [2.79, 3.1], "mean_tensile_surface_stress_averaged_over_directions_N_per_m": 1.7, "outer_atoms_move_out_from_slab_middle_A": [{"Y": -0.03}, {"Si": -0.07}]}, "structure": {"cell": {"a": 10.578, "b": 4.227, "c": 13.568, "beta": 110.87}, "sites": [["Y", "4i", 0.0228, 0, 0.376], ["Y", "4i", 0.1019, 0, 0.921], ["Y", "4i", 0.2433, 0, 0.2277], ["Rh", "4i", 0.2528, 0, 0.5834], ["Si", "4i", 0.3681, 0, 0.4562], ["Si", "4i", 0.3865, 0, 0.9243], ["Si", "4i", 0.4518, 0, 0.7628]], "relaxed_in": "r²SCAN", "starting_structure": "a calculated one from the Materials Project", "slab": {"atoms": 14, "thickness_A": 12.7, "surface_cell": {"a": 4.23, "b": 5.7, "gamma": 68.2}}}, "ground_state": {"method": "r²SCAN", "program": "dft", "energy_above_hull_meV_per_atom": 0, "magnetic_order": "none"}, "notes_on_the_results": {"notes": ["The cut breaks 13.4 Y–Si (2.91 Å), 13.4 Y–Y (3.58 to 3.61 Å), 8.9 Y–Rh (3.31 Å) and 4.5 Rh–Si (2.59 Å) bonds per nm², for the two new faces together.", "Another cut of this face gives 1.29 J/m², as the mean of its two sides.", "The remaining notes are on the crystal's structure and ground state.", "Learned potentials relaxed some other structures of this formula and put them higher, and DFT didn't calculate them, so one may still be lower."]}, "run_times": {"this_property": ["The learned potential PET-OMat, first guess at the structure, which DFT may not use (14 atoms): 12 s on 4 vCPUs (AMD EPYC).", "The learned potential PET-OMat, screening and relaxations of candidate slabs, 3 runs (at most 112 atoms): from 32 s (1 face) to 4.9 min (16 faces) on 16 vCPUs (AMD EPYC), summing to 6.0 min.", "r²SCAN relaxation in a fixed cell, 4 runs (cell with vacuum): from 19 s (14 atoms, 81 k-points, 5 steps) to 2.6 min (70 atoms, 12 k-points, 7 steps) on 16 vCPUs (AMD EPYC), summing to 4.1 min.", "r²SCAN single point, 7 runs: from 25 s (14 atoms, 169 k-points, cell with vacuum) to 97 s (70 atoms, 24 k-points, cell with vacuum) on 16 vCPUs (AMD EPYC), summing to 5.7 min.", "Together these used 4.2 vCPU-hours.", "These runs were for 4 cuts of its faces together."]}}